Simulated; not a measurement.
{"formula": "AgAl2O(BO3)2", "space_group": "C2", "property": "band gap and magnetic moments under pressure", "method": {"name": "r²SCAN, from cells of slightly less and more volume with the shape and atoms relaxed, at 0 K", "program": "dft", "known_error": "In our tests of r²SCAN on nine mostly stiff crystals without moments, the gap's dE/d ln V was on average 1.0 eV from the measured one and its dE/dP 7 meV per GPa, though a soft crystal's error per GPa can be many times that, and those tests say nothing of a magnet's slopes."}, "notes": ["The remaining notes are on the crystal's structure and ground state.", "r²SCAN can choose the wrong magnetic order, or give one to a crystal that really has none."], "caution": "Some of these results are doubtful; see the notes after them.", "structure": {"cell": {"a": 8.294, "b": 4.771, "c": 8.281, "beta": 110.64}, "sites": [["Ag", "2a", 0, 0, 0], ["Al", "4c", 0.0872, 0.4629, 0.7163], ["B", "4c", 0.2166, 0.4628, 0.1941], ["O", "2b", 0, 0.4533, 0.5], ["O", "4c", 0.0621, 0.3411, 0.1863], ["O", "4c", 0.1502, 0.7986, 0.806], ["O", "4c", 0.2261, 0.7488, 0.1949]], "relaxed_in": "r²SCAN", "starting_structure": "a calculated one from the Open Quantum Materials Database"}, "values": {"gap_slope_with_pressure_meV_per_GPa": 27.2, "gap_slope_with_log_volume_eV": -2.7, "least_direct_gap_slope_with_log_volume_eV": -2.0, "log_moment_slope_with_log_volume": 0.1, "hydrostatic_bulk_modulus_GPa": 99.4}, "ground_state": {"method": "r²SCAN", "program": "dft", "energy_above_hull_meV_per_atom": 108, "band_gap_eV": 0.61, "magnetic_order": "ferromagnetic", "kind_of_order_is_decided_in_this_method": false}, "notes_on_the_results": {"notes": ["With 2% less and more volume (steps of 0.02 in ln V), and the shape and atoms relaxed, in the same magnetic order, the pressure changes by +2.10 and −1.88 GPa, which is a bulk modulus of 99.4 GPa. Each 1% of volume changes a by 0.38%, b by 0.26% and c by 0.46%, and the angles too.", "The r²SCAN gap changes by +52 meV when squeezed and by −57 meV when stretched, so dE/d ln V is −2.70 eV and dE/dP is 27.2 meV per GPa.", "The least direct gap changes by +40 meV when squeezed and by −40 meV when stretched, so its dE/d ln V is −2.00 eV and its dE/dP is 20.1 meV per GPa.", "The integral of the spin density's size, which is 0.09 μB per atom, changes by −0.21% when squeezed and by +0.21% when stretched, so d ln m/d ln V is 0.10. The net moment doesn't change.", "A small strain leads to a lower energy, so the structure may be unstable, and these results are for it with its symmetry kept.", "The remaining notes are on the crystal's structure and ground state.", "The crystal's relaxation began in space group R32 with 12 atoms in the primitive cell, and didn't keep that symmetry.", "The magnetic order is undecided, since the lowest states are too close to rank with confidence.", "Without a U, the gap in r²SCAN of a compound with moments on an open d shell can be several times too narrow."]}, "run_times": {"this_property": ["r²SCAN relaxation in a fixed cell, 7 runs (12 atoms, 240 k-points, spin-polarised): from 14 s (1 step) to 49 s (7 steps) on 16 vCPUs, summing to 4.1 min.", "r²SCAN single point with band energies, 3 runs (12 atoms, 240 k-points, bands at 56 k-points, spin-polarised): 13 s each on 16 vCPUs (AMD EPYC), summing to 39 s.", "Together these used 75 vCPU-minutes."]}}